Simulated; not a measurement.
{"title": "Pt dissolved in TaC", "series": ["Guests in TaC, between the sites", "Guests in TaC, on the C site", "Guests in TaC, on the Ta site", "Pt in conducting carbides, between the sites", "Pt in conducting carbides, on a metal's site", "Pt in conducting carbides, on a non-metal's site"], "method": "Plane-wave PAW DFT in our DFT code, in a neutral periodic cell of the ideal crystal, of fixed size, at 0 K, with no zero-point energy or spin–orbit coupling. The learned potential PET-OMat-S 1.0 proposed starting structures, and gives none of the values. r²SCAN relaxed them with quicker settings: a 2×2×2 k-mesh, a smearing of 0.2 eV, coarser grids, larger cores for a host's late metals, and plane waves that fade out around 390 eV. r²SCAN's energies are single points at those structures, on a 5×5×5 mesh (interpolated from a coarser one) with that cutoff at 570 eV and a search for lower electronic and magnetic states, and are extrapolated from a smearing of 0.1 eV to none. PBEsol, RPBE and optB86b-vdW gave single points on the coarse mesh, with spin only where r²SCAN has moments and with those structures stretched to each one's own lattice, and take r²SCAN's correction for the mesh. Tantalum has 13 valence electrons.", "definitions": "A solution energy is that of putting one guest atom in the crystal, and is positive where that costs energy. The guest comes from face-centred cubic Pt. A removed host atom goes to a reservoir at either of two limits. Each is where the host meets that pure element (body-centred cubic Ta; diamond) or, if that comes first, where the other element's vacancies cost nothing. Each method has its own limits, which are named as in r²SCAN. These are outer bounds, which ignore antisites, the host's other compounds and any that the guest would form. A relaxation volume is by how much the defect would swell a free crystal, from the cell's pressure. The strain energy is roughly what that swelling would take off the solution energy, and hasn't been taken off. A route's highest saddle includes the making of any vacancy, and so is its activation energy in equilibrium, along its easiest direction. Routes and sites that aren't listed aren't compared, and may be lower.", "known_errors": "These solution energies haven't been checked against measurements. Interstitials' barriers in compounds haven't been checked against measurements. In compounds, activation energies were on average 51% off the measured ones, and 9 of 10 were too high. That misses our mark for the values. In tests, a final mesh 1.6 times as dense moved 9 solution energies by 0.03 eV on average (0.9% of their size, and 0.06 eV at most). Cells of twice the size moved 15 solution energies by 0.05 eV on average (1.4% of their size, and 0.19 eV at most). VASP in our DFT code's place moved 9 solution energies by 0.01 eV on average (0.3% of their size, and 0.03 eV at most).", "host": {"name": "TaC", "structure": "rock salt", "space_group": "Fm-3m (225)", "r²SCAN lattice constants, Å": [4.462, 4.462, 4.462], "r²SCAN bulk modulus, GPa": 336, "supercell": "128 sites, at least 12.62 Å from their images", "formation energy, eV per atom": {"r²SCAN": -0.74, "PBEsol": -0.68, "RPBE": -0.65, "optB86b-vdW": -0.7}, "r²SCAN mean Bader charges, e": {"Ta": 2.0, "C": -2.0}, "r²SCAN chemical potentials, in eV from the pure elements'": {"Ta-rich (where C vacancies cost nothing)": {"Ta": -0.85, "C": -0.63}, "C-rich": {"Ta": -1.48, "C": 0.0}}}, "sites": {"on the Ta site": {"solution energy, eV": {"against pure Ta": {"r²SCAN": 5.38, "PBEsol": 5.39, "RPBE": 5.21, "optB86b-vdW": 5.33}, "Ta-rich (where C vacancies cost nothing)": {"r²SCAN": 4.53, "PBEsol": 4.45, "RPBE": 4.33, "optB86b-vdW": 4.54}, "C-rich": {"r²SCAN": 3.9, "PBEsol": 4.02, "RPBE": 3.91, "optB86b-vdW": 3.94}}, "agreement": "r²SCAN, PBEsol, RPBE and optB86b-vdW put its value against pure Ta from 5.21 to 5.39 eV, a spread of 3% of r²SCAN's value.", "in r²SCAN": {"guest's nearest atoms' distances, Å": {"C": [2.25, 2.25, 2.25, 2.25, 2.25, 2.25]}, "guest's Bader charge, e": 0.44, "guest's Bader volume, Å³": 14.1, "guest's moment, μB": 0.0, "relaxation volume, Å³": 1.3, "those distances in the perfect crystal, Å": {"C": [2.23, 2.23, 2.23, 2.23, 2.23, 2.23]}, "guest's distance from the site, Å": 0.0, "largest move of a host atom, Å": 0.08, "strain energy of the fixed cell, eV": 0.0, "atoms around the guest (x y z from it, Å)": "C 2.25 0.00 0.00; C 0.00 2.25 0.00; C 0.00 0.00 -2.25; C 0.00 -2.25 0.00; C 0.00 0.00 2.25; C -2.25 0.00 0.00; Ta 2.24 2.24 0.00; Ta -0.01 2.23 2.24; Ta 2.24 -0.01 2.24; Ta -2.24 0.00 -2.24; Ta 0.00 -2.24 -2.24; Ta -2.24 -2.24 0.01; Ta 0.00 2.24 -2.24; Ta 2.24 0.00 -2.24; Ta -2.25 2.24 0.00; Ta 2.24 -2.25 0.00; Ta -2.25 0.00 2.24; Ta 0.00 -2.25 2.24"}}, "on the C site": {"solution energy, eV": {"against pure C": {"r²SCAN": 4.12, "PBEsol": 4.15, "RPBE": 4.03, "optB86b-vdW": 4.08}, "Ta-rich (where C vacancies cost nothing)": {"r²SCAN": 3.48, "PBEsol": 3.72, "RPBE": 3.62, "optB86b-vdW": 3.48}, "C-rich": {"r²SCAN": 4.12, "PBEsol": 4.15, "RPBE": 4.03, "optB86b-vdW": 4.08}}, "agreement": "r²SCAN, PBEsol, RPBE and optB86b-vdW put its value against pure C from 4.03 to 4.15 eV, a spread of 3% of r²SCAN's value.", "in r²SCAN": {"guest's nearest atoms' distances, Å": {"Ta": [2.48, 2.48, 2.48, 2.48, 2.48, 2.48], "C": [3.18, 3.18, 3.18, 3.18, 3.18, 3.18, 3.18, 3.18, 3.18, 3.18, 3.18, 3.18]}, "guest's Bader charge, e": -1.4, "guest's Bader volume, Å³": 18.3, "guest's moment, μB": 0.0, "relaxation volume, Å³": 15.4, "those distances in the perfect crystal, Å": {"Ta": [2.23, 2.23, 2.23, 2.23, 2.23, 2.23]}, "guest's distance from the site, Å": 0.0, "largest move of a host atom, Å": 0.25, "strain energy of the fixed cell, eV": 0.17, "atoms around the guest (x y z from it, Å)": "Ta 0.00 0.00 2.48; Ta 2.48 0.00 0.00; Ta 0.00 0.00 -2.48; Ta 0.00 -2.48 0.00; Ta -2.48 0.00 0.00; Ta 0.00 2.48 0.00; C 2.25 2.25 0.00; C 0.00 2.25 2.25; C -2.25 0.00 -2.25; C 2.25 0.00 2.25; C -2.25 -2.25 0.00; C 0.00 -2.25 -2.25; C 0.00 2.25 -2.25; C -2.25 2.25 0.00; C -2.25 0.00 2.25; C 2.25 0.00 -2.25; C 2.25 -2.25 0.00; C 0.00 -2.25 2.25"}}, "added, as an interstitial": {"solution energy, eV": {"r²SCAN": 8.72, "PBEsol": 8.71, "RPBE": 8.43, "optB86b-vdW": 8.62}, "agreement": "r²SCAN, PBEsol, RPBE and optB86b-vdW put it from 8.43 to 8.72 eV, a spread of 3% of r²SCAN's value.", "in r²SCAN": {"form": "The guest is on a site of C, 0.05 Å from its centre. An atom of C (2.0 Å from the guest) lies off the sites, 1.41 Å from an atom of C.", "guest's nearest atoms' distances, Å": {"C": [2.03], "Ta": [2.49, 2.49, 2.49, 2.49, 2.54, 2.54]}, "guest's Bader charge, e": -1.19, "guest's Bader volume, Å³": 17.4, "guest's moment, μB": 0.0, "relaxation volume, Å³": 24.6, "atoms around the guest (x y z from it, Å)": "C 1.37 0.60 1.37; Ta -0.04 -2.48 -0.04; Ta -2.49 -0.04 -0.07; Ta -0.06 -0.04 -2.49; Ta -0.01 2.49 -0.01; Ta 2.53 -0.13 -0.20; Ta -0.20 -0.13 2.53; C 2.24 -0.10 2.24; C -2.27 2.22 -0.03; C -0.03 2.22 -2.27; C 2.23 -2.28 -0.04; C -0.04 -2.28 2.23; C 2.23 -0.03 -2.31; C -2.31 -0.03 2.23; C -0.03 -2.28 -2.27; C -2.27 -2.28 -0.03; C -2.28 -0.03 -2.28; C 2.27 2.31 -0.10; C -0.10 2.31 2.27", "strain energy of the fixed cell, eV": 0.45}}}, "compared": {"Ta-rich (where C vacancies cost nothing)": {"lowest of these sites": {"r²SCAN": "C site", "PBEsol": "C site", "RPBE": "C site", "optB86b-vdW": "C site"}, "each route's highest saddle over the guest on its lowest site, or in a pair with a vacancy where that lies lower, eV": {"as an interstitial": {"r²SCAN": 8.06, "PBEsol": 8.05, "RPBE": 7.7, "optB86b-vdW": 8.11}, "by C vacancies": {"r²SCAN": 3.42, "PBEsol": 3.35, "RPBE": 3.15, "optB86b-vdW": 3.37}}, "such a pair's depth under the lowest site, with its vacancy paid for and with no clusters, eV": {"on C sites": {"r²SCAN": 0.12, "PBEsol": 0.13, "RPBE": 0.15, "optB86b-vdW": 0.13}}, "lowest of these routes": {"r²SCAN": "by C vacancies", "PBEsol": "by C vacancies", "RPBE": "by C vacancies", "optB86b-vdW": "by C vacancies"}}, "C-rich": {"lowest of these sites": {"r²SCAN": "Ta site", "PBEsol": "Ta site", "RPBE": "Ta site", "optB86b-vdW": "Ta site"}, "each route's highest saddle over the guest on its lowest site, eV": {"as an interstitial": {"r²SCAN": 7.53, "PBEsol": 7.63, "RPBE": 7.25, "optB86b-vdW": 7.52}, "by C vacancies": {"r²SCAN": 4.15, "PBEsol": 3.79, "RPBE": 3.54, "optB86b-vdW": 3.98}}, "lowest of these routes": {"r²SCAN": "by C vacancies", "PBEsol": "by C vacancies", "RPBE": "by C vacancies", "optB86b-vdW": "by C vacancies"}}}, "run_times": ["r²SCAN relaxation of the perfect supercell, in our DFT code (128 atoms): 65 s on 16 vCPUs (AMD EPYC).", "r²SCAN single points at the full cutoff, on the fine mesh with a search for lower electronic states, and on the coarse mesh, in our DFT code, 7 runs (128 to 129 atoms): 507 to 1,156 s each on 32 vCPUs (AMD EPYC, AMD EPYC 9755, Intel Xeon).", "single points in PBEsol, RPBE, optB86b-vdW, in our DFT code, 4 runs (128 to 129 atoms): 253 to 1,013 s each on 8 vCPUs (AMD EPYC, Intel Xeon).", "relaxations of a reference crystal or molecule in each functional, in our DFT code, 8 runs (1 to 8 atoms): 9 to 24 s each on 8 vCPUs (AMD EPYC).", "a search for single sites' forms with the learned potential PET-OMat-S 1.0, which only proposes structures, 2 runs (128 atoms): 51 to 53 s each on 4 vCPUs (AMD EPYC).", "r²SCAN relaxations of one site, in our DFT code, 2 runs (128 atoms): 70 to 100 s each on 8 vCPUs (AMD EPYC).", "a search for forms and paths with the learned potential PET-OMat-S 1.0, which only proposes structures (129 atoms): 947 s on 8 vCPUs (Intel Xeon).", "a stretch of the search for the lowest path, which is many r²SCAN relaxations and elastic bands, in our DFT code, 2 runs (129 atoms): 1,384 to 2,767 s each on 16 vCPUs (AMD EPYC)."]}